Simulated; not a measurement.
{"material": "amorphous SiO₂/largely crystalline HfO₂ with an oxide layer of 50% Gd and 50% Ti", "family": "dipole layers between amorphous silica and largely crystalline hafnia", "design": {"dopant": "Gd", "codopant": "Ti", "share": 50}, "added_cations_1e14_per_cm2": {"Gd": 3.63, "Ti": 3.63}, "method": "Learned potentials made this structure. NEP89 quenched the two films, and PET-MAD relaxed them, and then, with every mass set to 25 u, melted the middle of the stack at 5000 K, held it at 3200 K for 4.5 ps, cooled it to 1400 K in 9 ps and then to 100 K, and relaxed it. r²SCAN in VASP at 420 eV (PAW, Γ point, dipole correction) then relaxed it for up to 12 steps, towards 0.12 eV/Å. Atoms tagged 0 stayed where the potentials put them, and those tagged 2 moved as one body. A threshold shift is the vacuum step of a blank, which is the same stack with a layer of HfO₂, less this stack's. The learned potential is poor for open 4f shells, so it melted Y in place of Gd, and only the DFT relaxation tells the two apart. There Gd is trivalent, with its 4f electrons held in the core, so their levels are left out of the gap. Our DFT code has no PAW file of Eu, Gd or Yb with 4f in the core, so VASP calculated these cells. The undoped ones are our DFT code's.", "check_against_measurements": "This method missed its check: for six elements, differences between mean shifts were 0.32 V off, where 0.25 was allowed and predicting no change gives 0.44. That supports a large change's direction, and not its size. The other quantities are unchecked. Measured with Gd alone, in other stacks: about −0.35 V from a cap of unknown dose, though +0.11 V without the gate's silicon overlayer (Caraveo-Frescas et al., Applied Physics Letters, 2012). Measured with Ti alone, in other stacks: about +0.25 V for 1 nm of its oxide (Maeng et al., Applied Physics Letters 96, 082905, 2010).", "limits": "There is no silicon channel, gate metal or fixed charge, and the layer was put at the interface by hand. The potentials have no explicit long-range electrostatics. PET-MAD's energies favour large dipoles more than r²SCAN's do, so it probably exaggerates differences between layers. The slab's free faces can set its gap. The melt's height is fixed by an assumed volume for each oxide, which the added thickness mostly repeats.", "note": "This is one small glass. Its step scatters from glass to glass by 0.6 to 1.2 V, depending on the layer, so only the mean of many is a prediction. A state's shares are of its weight inside VASP's PAW spheres, and another division would give other shares.", "zero_of_the_shifts": "The blank only adds HfO₂ to HfO₂, which should shift nothing, yet its vacuum step lies 0.26 ± 0.05 V from that of the stack with no layer, for an unknown cause. So the zero of these shifts is unsure by about that much, and those from the blank were mostly more negative than the measured ones.", "threshold_shift_of_all_cells_V": {"mean": -0.309, "standard_error": 0.072, "cells": 126, "mean_from_the_stack_with_no_layer": -0.04}, "r2SCAN": {"vacuum_step_hafnia_less_silica_eV": 1.119, "slab_gap_eV": 2.409, "highest_filled_state_shares": {"Si": 0.0, "O": 0.91, "Hf": 0.08, "Ti": 0.0, "Gd": 0.0}, "lowest_empty_state_shares": {"Si": 0.0, "O": 0.11, "Hf": 0.05, "Ti": 0.85, "Gd": 0.0}, "threshold_shift_V": -1.515, "largest_force_left_eV_per_angstrom": 0.438, "dopants": {"Gd": {"effective_coordination_number": 5.67, "oxygen_bond_angstrom": 2.329, "share_of_its_oxygens_on_Si": 0.43, "share_of_its_oxygens_on_Hf": 0.57}, "Ti": {"effective_coordination_number": 4.47, "oxygen_bond_angstrom": 1.888, "share_of_its_oxygens_on_Si": 0.33, "share_of_its_oxygens_on_Hf": 0.56}}, "Si_O_Si_bridges": 41, "oxygens_on_one_Si": 14, "O_O_bonds": 0}, "structure_from_the_learned_potentials": {"cell_angstrom": [10.5, 10.5, 30.0], "elements": "Si O O Si Si Si Si O O Si Si O Si O O O O O O Si O O Si O O O O Si O Si O Si O O O O O O Si O O O Si O Si O Si Si O Si O Si Si O O Si O O O O O O O Si O Si O O O O O O O O O O Hf O O O O O O Hf Hf O Hf Hf Hf Hf O Hf O O Hf Hf Hf O O O O O O Hf Hf O O O O O O O Hf O O Hf O O O O O Hf O Hf O O O O O O O Hf O Hf O Hf Hf O O O Hf O Hf Hf Ti O O O O Ti Gd O Gd O Ti Gd O Ti O O O O O O O Gd", "tags": "1110011111001010100011011001101010001010101110000111001010011011011101011112112112111111121112112111212211211121221112212111221212211211211122111111111111111111111111", "positions_angstrom": [[9.231, 8.984, 13.819], [4.981, 5.128, 10.182], [1.78, 5.862, 11.003], [3.596, 3.694, 6.603], [5.059, 10.08, 8.423], [7.327, 5.521, 16.893], [1.788, 6.905, 15.011], [9.629, 10.004, 12.459], [5.01, 9.642, 12.496], [2.623, 6.732, 12.077], [6.963, 6.134, 8.191], [6.933, 4.547, 8.481], [8.878, 10.148, 10.969], [4.485, 0.013, 5.213], [7.789, 0.863, 10.94], [4.47, 0.942, 7.727], [8.765, 4.258, 13.079], [0.477, 1.61, 7.87], [4.698, 9.013, 7.275], [1.615, 8.083, 7.062], [10.156, 5.589, 19.646], [10.298, 5.802, 9.333], [4.222, 6.594, 6.556], [0.233, 2.532, 13.685], [8.102, 3.421, 10.786], [10.227, 4.294, 7.212], [6.672, 10.283, 8.59], [3.786, 9.51, 11.371], [1.919, 2.925, 16.224], [5.058, 1.201, 6.21], [9.265, 4.266, 15.471], [3.952, 9.093, 5.812], [9.909, 10.377, 9.731], [4.401, 7.62, 5.276], [2.312, 8.982, 5.853], [0.42, 6.954, 6.99], [8.736, 7.439, 13.561], [8.428, 6.353, 7.488], [5.416, 3.98, 9.082], [5.656, 6.439, 7.299], [1.918, 7.311, 13.415], [4.059, 3.789, 8.151], [10.39, 3.884, 12.889], [0.417, 5.231, 13.568], [7.412, 2.184, 10.064], [4.502, 2.638, 5.759], [7.608, 0.792, 7.691], [0.862, 3.185, 7.687], [8.03, 2.126, 8.562], [7.371, 7.316, 10.873], [3.276, 7.96, 11.265], [0.812, 4.852, 10.189], [9.959, 5.845, 7.729], [2.048, 3.235, 6.587], [8.072, 8.734, 10.992], [10.395, 0.1, 8.124], [6.813, 7.197, 9.384], [1.39, 3.783, 9.114], [3.802, 5.15, 5.955], [4.402, 9.817, 9.872], [2.591, 10.437, 11.9], [8.996, 0.065, 7.262], [7.331, 5.989, 15.317], [5.227, 5.618, 11.703], [0.916, 9.347, 7.863], [7.811, 4.566, 11.838], [5.828, 2.589, 9.859], [6.278, 4.582, 12.372], [6.688, 1.162, 6.375], [4.666, 10.219, 18.36], [2.917, 7.122, 7.471], [8.24, 5.99, 11.189], [4.349, 2.667, 20.519], [3.974, 5.447, 19.975], [9.049, 9.656, 17.385], [6.884, 0.346, 24.787], [4.027, 9.02, 16.866], [3.734, 7.708, 21.195], [8.814, 6.123, 23.147], [3.369, 1.351, 14.325], [4.849, 7.423, 15.733], [10.078, 4.082, 22.406], [2.22, 8.206, 15.942], [8.385, 4.288, 19.394], [8.666, 8.084, 18.976], [2.779, 5.703, 15.355], [2.087, 3.74, 18.154], [5.706, 6.786, 19.976], [0.376, 2.446, 21.459], [5.411, 5.923, 23.657], [9.174, 7.649, 20.995], [5.718, 2.518, 21.953], [3.208, 2.021, 18.279], [3.724, 9.514, 23.615], [5.964, 10.09, 19.926], [10.472, 6.105, 21.78], [7.75, 7.701, 22.441], [7.018, 1.006, 18.871], [3.992, 4.08, 17.335], [5.946, 5.9, 17.63], [6.796, 4.924, 24.631], [6.8, 3.536, 20.238], [0.516, 7.624, 22.911], [5.644, 9.965, 23.597], [2.647, 0.314, 19.128], [6.367, 8.463, 21.059], [7.558, 2.789, 22.697], [6.25, 6.159, 21.878], [5.256, 1.847, 16.497], [3.976, 10.49, 20.741], [2.136, 2.586, 22.532], [9.133, 9.871, 20.032], [2.888, 0.658, 22.359], [6.209, 7.994, 23.767], [7.59, 6.172, 19.695], [0.64, 9.598, 16.79], [1.056, 8.013, 20.59], [6.529, 0.378, 21.98], [4.77, 4.21, 22.634], [0.432, 0.752, 15.553], [3.657, 6.654, 24.159], [3.133, 4.203, 21.421], [2.286, 8.987, 18.379], [9.153, 0.873, 18.687], [8.692, 9.38, 23.058], [10.036, 0.914, 22.502], [1.637, 3.58, 20.113], [9.048, 2.51, 24.736], [0.122, 4.015, 17.613], [1.984, 5.749, 22.124], [4.604, 1.4, 23.183], [10.406, 2.663, 15.941], [8.828, 1.8, 16.848], [8.326, 1.039, 23.618], [0.653, 0.612, 18.208], [10.359, 9.378, 21.769], [8.45, 4.166, 23.832], [9.475, 2.557, 19.876], [1.452, 0.775, 20.697], [6.747, 8.547, 18.684], [2.607, 7.782, 22.915], [1.602, 9.713, 22.663], [3.999, 5.995, 16.928], [2.554, 7.292, 19.637], [4.963, 0.475, 13.843], [2.039, 5.856, 18.07], [8.665, 6.321, 17.449], [5.299, 9.835, 15.319], [3.883, 5.774, 12.541], [3.447, 1.804, 16.211], [6.39, 7.868, 14.304], [0.123, 9.076, 14.604], [7.137, 0.639, 16.032], [4.216, 7.508, 18.358], [0.057, 6.017, 17.815], [1.225, 0.46, 13.532], [0.093, 7.804, 18.054], [9.404, 5.77, 14.613], [0.207, 3.842, 11.316], [6.399, 1.382, 14.018], [2.768, 0.13, 16.581], [7.892, 9.546, 14.556], [0.286, 6.538, 15.681], [7.499, 4.02, 17.592], [6.052, 7.089, 11.879], [5.467, 2.881, 18.528]]}, "structure_after_r2SCAN": {"cell_angstrom": [10.5, 10.5, 30.0], "elements": "Si O O Si Si Si Si O O Si Si O Si O O O O O O Si O O Si O O O O Si O Si O Si O O O O O O Si O O O Si O Si O Si Si O Si O Si Si O O Si O O O O O O O Si O Si O O O O O O O O O O Hf O O O O O O Hf Hf O Hf Hf Hf Hf O Hf O O Hf Hf Hf O O O O O O Hf Hf O O O O O O O Hf O O Hf O O O O O Hf O Hf O O O O O O O Hf O Hf O Hf Hf O O O Hf O Hf Hf Ti O O O O Ti Gd O Gd O Ti Gd O Ti O O O O O O O Gd", "tags": "1110011111001010100011011001101010001010101110000111001010011011011101011112112112111111121112112111212211211121221112212111221212211211211122111111111111111111111111", "positions_angstrom": [[9.402, 9.406, 13.828], [5.004, 5.148, 10.19], [1.85, 5.996, 10.91], [3.596, 3.694, 6.603], [5.059, 10.08, 8.423], [7.617, 5.984, 16.847], [2.073, 7.387, 14.962], [9.72, 10.259, 12.389], [5.301, 9.623, 12.502], [2.661, 6.881, 12.012], [6.963, 6.134, 8.191], [6.933, 4.547, 8.481], [8.903, 10.219, 10.959], [4.485, 0.013, 5.213], [7.781, 0.903, 10.91], [4.47, 0.942, 7.727], [8.748, 3.991, 13.057], [0.477, 1.61, 7.87], [4.698, 9.013, 7.275], [1.615, 8.083, 7.062], [10.466, 6.135, 19.565], [10.318, 5.839, 9.32], [4.222, 6.594, 6.556], [0.56, 3.027, 13.77], [8.037, 3.526, 10.707], [10.227, 4.294, 7.212], [6.672, 10.283, 8.59], [4.038, 9.585, 11.442], [2.168, 3.415, 16.167], [5.058, 1.201, 6.21], [9.528, 4.704, 15.363], [3.952, 9.093, 5.812], [9.928, 10.409, 9.71], [4.401, 7.62, 5.276], [2.312, 8.982, 5.853], [0.42, 6.954, 6.99], [8.892, 7.875, 13.599], [8.428, 6.353, 7.488], [5.413, 3.995, 9.095], [5.656, 6.439, 7.299], [1.994, 7.549, 13.33], [4.059, 3.789, 8.151], [10.363, 4.182, 12.897], [0.134, 5.726, 13.257], [7.399, 2.23, 10.055], [4.502, 2.638, 5.759], [7.608, 0.792, 7.691], [0.862, 3.185, 7.687], [8.03, 2.126, 8.562], [7.461, 7.328, 10.905], [3.318, 8.143, 11.246], [0.866, 4.923, 10.175], [9.959, 5.845, 7.729], [2.048, 3.235, 6.587], [8.163, 8.763, 10.998], [10.395, 0.1, 8.124], [6.916, 7.175, 9.406], [1.39, 3.783, 9.114], [3.802, 5.15, 5.955], [4.482, 9.891, 9.899], [3.12, 10.734, 12.101], [8.996, 0.065, 7.262], [7.537, 6.345, 15.25], [5.26, 5.686, 11.71], [0.916, 9.347, 7.863], [7.814, 4.544, 11.906], [5.804, 2.581, 9.828], [6.271, 4.628, 12.399], [6.688, 1.162, 6.375], [4.978, 10.76, 18.222], [2.917, 7.122, 7.471], [8.294, 6.014, 11.361], [4.671, 3.225, 20.44], [4.32, 5.972, 19.849], [9.357, 10.167, 17.326], [7.236, 0.934, 24.655], [4.281, 9.533, 16.813], [4.12, 8.246, 21.083], [9.166, 6.71, 23.014], [3.506, 1.795, 14.261], [5.14, 7.926, 15.754], [10.43, 4.67, 22.273], [2.48, 8.756, 15.779], [8.732, 4.82, 19.376], [8.959, 8.641, 18.884], [3.117, 6.234, 15.31], [2.372, 4.252, 18.064], [6.05, 7.323, 19.873], [0.718, 3.022, 21.337], [5.763, 6.51, 23.524], [9.538, 8.208, 20.882], [6.068, 3.113, 21.849], [3.505, 2.557, 18.198], [4.076, 10.101, 23.482], [6.269, 10.638, 19.812], [10.815, 6.689, 21.684], [8.102, 8.288, 22.308], [7.304, 1.551, 18.781], [4.232, 4.575, 17.2], [6.224, 6.303, 17.613], [7.148, 5.511, 24.498], [7.129, 4.1, 20.174], [0.868, 8.211, 22.778], [5.996, 10.552, 23.464], [2.953, 0.845, 19.009], [6.771, 9.03, 20.909], [7.91, 3.376, 22.565], [6.612, 6.737, 21.745], [5.531, 2.434, 16.353], [4.309, 11.038, 20.604], [2.488, 3.173, 22.399], [9.453, 10.417, 19.931], [3.24, 1.245, 22.227], [6.561, 8.581, 23.634], [7.94, 6.727, 19.546], [0.906, 10.101, 16.768], [1.444, 8.607, 20.505], [6.881, 0.966, 21.847], [5.122, 4.797, 22.501], [0.7, 1.223, 15.519], [4.009, 7.242, 24.026], [3.471, 4.761, 21.33], [2.594, 9.49, 18.284], [9.408, 1.397, 18.585], [9.044, 9.967, 22.926], [10.388, 1.502, 22.37], [1.963, 4.178, 20.014], [9.4, 3.097, 24.604], [0.404, 4.538, 17.547], [2.336, 6.336, 21.992], [4.956, 1.988, 23.051], [10.662, 3.147, 15.922], [9.063, 2.263, 16.728], [8.678, 1.626, 23.485], [0.928, 1.149, 18.131], [10.708, 9.955, 21.668], [8.802, 4.753, 23.699], [9.804, 3.07, 19.764], [1.823, 1.391, 20.579], [7.046, 9.088, 18.541], [2.959, 8.369, 22.782], [1.954, 10.3, 22.53], [4.305, 6.498, 16.915], [2.9, 7.805, 19.571], [4.969, 0.761, 13.634], [2.346, 6.375, 17.999], [8.97, 6.855, 17.248], [5.414, 10.318, 15.197], [3.89, 5.903, 12.487], [3.704, 2.325, 16.119], [6.529, 8.333, 14.191], [0.295, 9.538, 14.598], [7.287, 1.196, 15.857], [4.53, 8.038, 18.294], [0.368, 6.537, 17.746], [1.461, 0.91, 13.54], [0.386, 8.33, 17.976], [9.575, 6.311, 14.673], [0.252, 3.981, 11.336], [6.396, 1.704, 13.674], [3.026, 0.656, 16.563], [8.069, 10.015, 14.524], [0.607, 6.937, 15.611], [7.875, 4.518, 17.571], [6.096, 7.141, 11.836], [5.779, 3.476, 18.424]]}, "run_times": ["melt and quench of 2 cells with the learned potential PET-MAD, 64 runs (166 atoms): 3,699 to 5,642 s each on 4 vCPUs (AMD EPYC).", "r²SCAN relaxation in VASP, 128 runs (166 atoms): 1,316 to 18,866 s each on 16 vCPUs (AMD EPYC, Intel Xeon).", "HSE06 single point in VASP, 4 runs (166 atoms): 1,279 to 2,992 s each on 16 vCPUs (AMD EPYC, Intel Xeon)."]}